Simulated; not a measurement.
{"series": "C on Si in SiGe", "what_changes": "the dopant's concentration, and with it the shape of its ordered array", "about": "These values are gathered from the members' own records, and the series may have further members that aren't given here. A pair of members is compared in the methods that have both. The methods disagree on it if two put it in opposite orders, each by more than any stated margin, and it's otherwise too close to tell if one is within that margin. Signs are counted likewise. A percentage is null where the mean size is within the margin. Agreement between methods doesn't show that they're right.", "quantities": [{"quantity": "free electrons for each dopant, with holes negative", "methods_and_checks": ["Plane-wave PAW calculations in VASP 6.6.1 (our patched build) of ordered supercells with the undoped lattice, on r²SCAN's structures (with rVV10 in a layered host), with no spin–orbit coupling. Our own script unfolds their bands onto the host's."], "members": [{"member": "0.926% of the Si sites (2.2×10²⁰ cm⁻³)", "r²SCAN": 0.0, "TASK": 0.0, "LAK": 0.0}, {"member": "1.56% of the Si sites (3.7×10²⁰ cm⁻³)", "note": "In r²SCAN, TASK and LAK other states lie between the host's edges, so the cell's own gap is narrower.", "r²SCAN": 0.0, "TASK": 0.0, "LAK": 0.0}, {"member": "3.12% of the Si sites (7.3×10²⁰ cm⁻³)", "note": "In HSE06, r²SCAN, TASK and LAK other states lie between the host's edges, so the cell's own gap is narrower.", "HSE06": 0.0, "r²SCAN": 0.0, "TASK": 0.0, "LAK": 0.0}, {"member": "3.7% of the Si sites (8.7×10²⁰ cm⁻³)", "note": "In LAK a band edge isn't well defined. In HSE06, r²SCAN and TASK other states lie between the host's edges, so the cell's own gap is narrower.", "HSE06": 0.0, "r²SCAN": 0.0, "TASK": 0.0, "LAK": 0.0}, {"member": "6.25% of the Si sites (1.5×10²¹ cm⁻³)", "note": "In HSE06, r²SCAN, TASK and LAK other states lie between the host's edges, so the cell's own gap is narrower.", "HSE06": 0.0, "r²SCAN": 0.0, "TASK": 0.0, "LAK": 0.0}], "agreement": {"margin": 0.15, "all methods": {"on_each_member's_sign": {"agree": 0, "disagree": 0, "too_close_to_tell": 5}, "on_each_pair's_order": {"agree": 0, "disagree": 0, "too_close_to_tell": 10}}, "TASK against r²SCAN": {"on_each_member's_sign": {"agree": 0, "disagree": 0, "too_close_to_tell": 5}, "on_each_pair's_order": {"agree": 0, "disagree": 0, "too_close_to_tell": 10}, "mean_difference": 0.0, "mean_absolute_difference_as_percent_of_the_mean_size": null, "mean_absolute_difference_in_changes_between_members_as_percent_of_their_mean_size": null}, "LAK against r²SCAN": {"on_each_member's_sign": {"agree": 0, "disagree": 0, "too_close_to_tell": 5}, "on_each_pair's_order": {"agree": 0, "disagree": 0, "too_close_to_tell": 10}, "mean_difference": 0.0, "mean_absolute_difference_as_percent_of_the_mean_size": null, "mean_absolute_difference_in_changes_between_members_as_percent_of_their_mean_size": null}, "HSE06 against r²SCAN": {"on_each_member's_sign": {"agree": 0, "disagree": 0, "too_close_to_tell": 3}, "on_each_pair's_order": {"agree": 0, "disagree": 0, "too_close_to_tell": 3}, "mean_difference": 0.0, "mean_absolute_difference_as_percent_of_the_mean_size": null, "mean_absolute_difference_in_changes_between_members_as_percent_of_their_mean_size": null}}}, {"quantity": "the gap between the cell's own filled and empty bands, at the undoped lattice, in eV", "methods_and_checks": ["Plane-wave PAW calculations in VASP 6.6.1 (our patched build) of ordered supercells with the undoped lattice, on r²SCAN's structures (with rVV10 in a layered host), with no spin–orbit coupling. Our own script unfolds their bands onto the host's. It's over the k-points that were run, and counts the dopant's own bands. It's negative where they overlap, and isn't given where the carriers are clearly free or a band is partly filled."], "members": [{"member": "0.926% of the Si sites (2.2×10²⁰ cm⁻³)", "r²SCAN": 0.777, "TASK": 1.107, "LAK": 1.114}, {"member": "1.56% of the Si sites (3.7×10²⁰ cm⁻³)", "note": "In r²SCAN, TASK and LAK other states lie between the host's edges, so the cell's own gap is narrower.", "r²SCAN": 0.619, "TASK": 0.909, "LAK": 0.947}, {"member": "3.12% of the Si sites (7.3×10²⁰ cm⁻³)", "note": "In HSE06, r²SCAN, TASK and LAK other states lie between the host's edges, so the cell's own gap is narrower.", "HSE06": 0.923, "r²SCAN": 0.561, "TASK": 0.867, "LAK": 0.898}, {"member": "3.7% of the Si sites (8.7×10²⁰ cm⁻³)", "note": "In LAK a band edge isn't well defined. In HSE06, r²SCAN and TASK other states lie between the host's edges, so the cell's own gap is narrower.", "HSE06": 0.598, "r²SCAN": 0.207, "TASK": 0.458, "LAK": 0.533}, {"member": "6.25% of the Si sites (1.5×10²¹ cm⁻³)", "note": "In HSE06, r²SCAN, TASK and LAK other states lie between the host's edges, so the cell's own gap is narrower.", "HSE06": 0.836, "r²SCAN": 0.482, "TASK": 0.78, "LAK": 0.819}], "agreement": {"margin": 0.01, "all methods": {"on_each_member's_sign": {"agree": 5, "disagree": 0}, "on_each_pair's_order": {"agree": 10, "disagree": 0}}, "TASK against r²SCAN": {"on_each_member's_sign": {"agree": 5, "disagree": 0}, "on_each_pair's_order": {"agree": 10, "disagree": 0}, "mean_difference": 0.295, "mean_absolute_difference_as_percent_of_the_mean_size": 55.7, "mean_absolute_difference_in_changes_between_members_as_percent_of_their_mean_size": 13.6}, "LAK against r²SCAN": {"on_each_member's_sign": {"agree": 5, "disagree": 0}, "on_each_pair's_order": {"agree": 10, "disagree": 0}, "mean_difference": 0.333, "mean_absolute_difference_as_percent_of_the_mean_size": 62.9, "mean_absolute_difference_in_changes_between_members_as_percent_of_their_mean_size": 2.4}, "HSE06 against r²SCAN": {"on_each_member's_sign": {"agree": 3, "disagree": 0}, "on_each_pair's_order": {"agree": 3, "disagree": 0}, "mean_difference": 0.369, "mean_absolute_difference_as_percent_of_the_mean_size": 88.6, "mean_absolute_difference_in_changes_between_members_as_percent_of_their_mean_size": 10.5}}}, {"quantity": "the change in the gap between the host's band edges, at the undoped lattice, in eV", "methods_and_checks": ["Plane-wave PAW calculations in VASP 6.6.1 (our patched build) of ordered supercells with the undoped lattice, on r²SCAN's structures (with rVV10 in a layered host), with no spin–orbit coupling. Our own script unfolds their bands onto the host's. None of these functionals has the carriers' dynamical screening, which narrows a real doped crystal's gap, and only the hybrid has part of their exchange. The gap's narrowing by carriers missed our check: for Si in β-Ga₂O₃ and Zn in GaAs, HSE06 gave only about 12% of that inferred from measurements, and the meta-GGAs about 5%. For 11 isovalent dopants in tetrahedral hosts and In₂O₃, HSE06's change of gap, with the lattice free, always had the measured sign, and a median error of 0.02 eV, or 18% (15 to 34% in the meta-GGAs). It missed our check on the differences between one host's dopants. The array's shape matters. For 147 dopants in two shapes of cell, scaled to one concentration, r²SCAN's change of gap differed by a median of 0.012 eV (28% of it), and for one in ten by over 0.04 eV, or more than its own size. The edges are the host's own, at Γ and at 0.83 of the way from Γ to X, and each is the mean of any states that the dopant splits, at one k-point of the cell. Its own states, a split-off one or another valley may lie further into the gap."], "members": [{"member": "0.926% of the Si sites (2.2×10²⁰ cm⁻³)", "r²SCAN": 0.004, "TASK": 0.002, "LAK": 0.003}, {"member": "1.56% of the Si sites (3.7×10²⁰ cm⁻³)", "note": "In r²SCAN, TASK and LAK other states lie between the host's edges, so the cell's own gap is narrower.", "r²SCAN": -0.004, "TASK": -0.009, "LAK": -0.006}, {"member": "3.12% of the Si sites (7.3×10²⁰ cm⁻³)", "note": "In HSE06, r²SCAN, TASK and LAK other states lie between the host's edges, so the cell's own gap is narrower.", "HSE06": 0.001, "r²SCAN": -0.005, "TASK": -0.012, "LAK": -0.008}, {"member": "3.7% of the Si sites (8.7×10²⁰ cm⁻³)", "note": "In LAK a band edge isn't well defined. In HSE06, r²SCAN and TASK other states lie between the host's edges, so the cell's own gap is narrower.", "HSE06": -0.002, "r²SCAN": -0.021, "TASK": 0.022}, {"member": "6.25% of the Si sites (1.5×10²¹ cm⁻³)", "note": "In HSE06, r²SCAN, TASK and LAK other states lie between the host's edges, so the cell's own gap is narrower.", "HSE06": 0.021, "r²SCAN": 0.015, "TASK": 0.008, "LAK": 0.011}], "agreement": {"margin": 0.01, "all methods": {"on_each_member's_sign": {"agree": 0, "disagree": 1, "too_close_to_tell": 4}, "on_each_pair's_order": {"agree": 2, "disagree": 4, "too_close_to_tell": 4}}, "TASK against r²SCAN": {"on_each_member's_sign": {"agree": 0, "disagree": 1, "too_close_to_tell": 4}, "on_each_pair's_order": {"agree": 2, "disagree": 4, "too_close_to_tell": 4}, "mean_difference": 0.0044, "mean_absolute_difference_as_percent_of_the_mean_size": null, "mean_absolute_difference_in_changes_between_members_as_percent_of_their_mean_size": 129.6}, "LAK against r²SCAN": {"on_each_member's_sign": {"agree": 1, "disagree": 0, "too_close_to_tell": 3}, "on_each_pair's_order": {"agree": 2, "disagree": 0, "too_close_to_tell": 4}, "mean_difference": -0.0025, "mean_absolute_difference_as_percent_of_the_mean_size": null, "mean_absolute_difference_in_changes_between_members_as_percent_of_their_mean_size": 14.7}, "HSE06 against r²SCAN": {"on_each_member's_sign": {"agree": 1, "disagree": 0, "too_close_to_tell": 2}, "on_each_pair's_order": {"agree": 2, "disagree": 0, "too_close_to_tell": 1}, "mean_difference": 0.0103, "mean_absolute_difference_as_percent_of_the_mean_size": 75.6, "mean_absolute_difference_in_changes_between_members_as_percent_of_their_mean_size": 36.1}}}, {"quantity": "the change in the gap once the lattice is free, in eV", "methods_and_checks": ["Plane-wave PAW calculations in VASP 6.6.1 (our patched build) of ordered supercells with the undoped lattice, on r²SCAN's structures (with rVV10 in a layered host), with no spin–orbit coupling. Our own script unfolds their bands onto the host's. None of these functionals has the carriers' dynamical screening, which narrows a real doped crystal's gap, and only the hybrid has part of their exchange. The gap's narrowing by carriers missed our check: for Si in β-Ga₂O₃ and Zn in GaAs, HSE06 gave only about 12% of that inferred from measurements, and the meta-GGAs about 5%. For 11 isovalent dopants in tetrahedral hosts and In₂O₃, HSE06's change of gap, with the lattice free, always had the measured sign, and a median error of 0.02 eV, or 18% (15 to 34% in the meta-GGAs). It missed our check on the differences between one host's dopants. The array's shape matters. For 147 dopants in two shapes of cell, scaled to one concentration, r²SCAN's change of gap differed by a median of 0.012 eV (28% of it), and for one in ten by over 0.04 eV, or more than its own size. The edges are the host's own, at Γ and at 0.83 of the way from Γ to X, and each is the mean of any states that the dopant splits, at one k-point of the cell. Its own states, a split-off one or another valley may lie further into the gap. To that is added the undoped host's change of gap, in r²SCAN, under the strain that would free the doped cell."], "members": [{"member": "0.926% of the Si sites (2.2×10²⁰ cm⁻³)", "r²SCAN": -0.004, "TASK": -0.005, "LAK": -0.004}, {"member": "1.56% of the Si sites (3.7×10²⁰ cm⁻³)", "note": "In r²SCAN, TASK and LAK other states lie between the host's edges, so the cell's own gap is narrower.", "r²SCAN": -0.016, "TASK": -0.021, "LAK": -0.018}, {"member": "3.12% of the Si sites (7.3×10²⁰ cm⁻³)", "note": "In HSE06, r²SCAN, TASK and LAK other states lie between the host's edges, so the cell's own gap is narrower.", "HSE06": -0.023, "r²SCAN": -0.029, "TASK": -0.036, "LAK": -0.032}, {"member": "3.7% of the Si sites (8.7×10²⁰ cm⁻³)", "note": "In LAK a band edge isn't well defined. In HSE06, r²SCAN and TASK other states lie between the host's edges, so the cell's own gap is narrower.", "HSE06": -0.029, "r²SCAN": -0.048, "TASK": -0.005}, {"member": "6.25% of the Si sites (1.5×10²¹ cm⁻³)", "note": "In HSE06, r²SCAN, TASK and LAK other states lie between the host's edges, so the cell's own gap is narrower.", "HSE06": -0.027, "r²SCAN": -0.033, "TASK": -0.039, "LAK": -0.036}], "agreement": {"margin": 0.01, "all methods": {"on_each_member's_sign": {"agree": 3, "disagree": 0, "too_close_to_tell": 2}, "on_each_pair's_order": {"agree": 5, "disagree": 3, "too_close_to_tell": 2}}, "TASK against r²SCAN": {"on_each_member's_sign": {"agree": 3, "disagree": 0, "too_close_to_tell": 2}, "on_each_pair's_order": {"agree": 5, "disagree": 3, "too_close_to_tell": 2}, "mean_difference": 0.0048, "mean_absolute_difference_as_percent_of_the_mean_size": 47.7, "mean_absolute_difference_in_changes_between_members_as_percent_of_their_mean_size": 100.0}, "LAK against r²SCAN": {"on_each_member's_sign": {"agree": 3, "disagree": 0, "too_close_to_tell": 1}, "on_each_pair's_order": {"agree": 5, "disagree": 0, "too_close_to_tell": 1}, "mean_difference": -0.002, "mean_absolute_difference_as_percent_of_the_mean_size": 9.8, "mean_absolute_difference_in_changes_between_members_as_percent_of_their_mean_size": 10.0}, "HSE06 against r²SCAN": {"on_each_member's_sign": {"agree": 3, "disagree": 0}, "on_each_pair's_order": {"agree": 0, "disagree": 0, "too_close_to_tell": 3}, "mean_difference": 0.0103, "mean_absolute_difference_as_percent_of_the_mean_size": 28.2, "mean_absolute_difference_in_changes_between_members_as_percent_of_their_mean_size": 68.4}}}, {"quantity": "the lattice's mean linear strain over the dopants' density, in Å³", "methods_and_checks": ["r²SCAN in VASP 6.6.1 (our patched build): the stress of an ordered supercell, relaxed at the undoped lattice, over the host's stiffness. Against measured lattices, for 17 dopants in Si, Ge, diamond, GaAs, GaSb and two oxides, the median error in the strain over the dopants' density was 0.25 Å³, or 9%, with every sign right, which passed our check. In those oxides, Nb's in SrTiO₃ was 1% too large, and Sn's in In₂O₃ 37% too small. It has no layered host."], "members": [{"member": "0.926% of the Si sites (2.2×10²⁰ cm⁻³)", "r²SCAN": -7.21}, {"member": "1.56% of the Si sites (3.7×10²⁰ cm⁻³)", "note": "In r²SCAN, TASK and LAK other states lie between the host's edges, so the cell's own gap is narrower.", "r²SCAN": -6.99}, {"member": "3.12% of the Si sites (7.3×10²⁰ cm⁻³)", "note": "In HSE06, r²SCAN, TASK and LAK other states lie between the host's edges, so the cell's own gap is narrower.", "r²SCAN": -6.98}, {"member": "3.7% of the Si sites (8.7×10²⁰ cm⁻³)", "note": "In LAK a band edge isn't well defined. In HSE06, r²SCAN and TASK other states lie between the host's edges, so the cell's own gap is narrower.", "r²SCAN": -6.7}, {"member": "6.25% of the Si sites (1.5×10²¹ cm⁻³)", "note": "In HSE06, r²SCAN, TASK and LAK other states lie between the host's edges, so the cell's own gap is narrower.", "r²SCAN": -6.99}]}]}